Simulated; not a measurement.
{"material": "amorphous Ti₅₄Hf₃₇Zr₉ oxide", "family": "amorphous high-κ oxides", "design": {"base": "Ti", "second": "Hf", "second_percent": 37, "third": "Zr", "third_percent": 9, "fourth": null, "fourth_percent": 0, "nitrogen": 0}, "nominal_atomic_percent": {"Hf": 12.33, "O": 66.67, "Ti": 18.0, "Zr": 3.0}, "method": "One cell of this glass, which learned potentials quenched from the melt and DFT then relaxed. One cell's values scatter about the glass's. Springs kept the hot anions from pairing. So fast a quench leaves more disorder than a real glass has, and the composition may really crystallise or unmix. VASP then calculated the cells in r²SCAN+rVV10 at one k-point, without spin. A cell counts as relaxed if no force is over 0.15 eV/Å. A learned potential proposes how the ions follow a strain or a field, and directions in which it slides are pinned. That can leave one cell's modulus a fifth too high. The moduli are Voigt's averages, an upper bound. Neighbours are counted within 1.32 times the cation's usual distance to its three nearest anions, and their means are over the cations. The mean bond length averages each kind of bond's median. The formation energy is from the elements' crystals and molecules, whose runs had their own cutoff and k-meshes, with no correction. The electrons' responses are plain r²SCAN's. The spectrum is of independent electrons on a finer mesh, with the empty bands raised by HSE06's shift. Tauc's line is fitted where α is 30,000 to 200,000 per cm, and no gap is given where it ends well below the cells' lowest transitions. The index is at 633 nm, from ε∞ in a finite field, with that spectrum's dispersion.", "check_against_measurements": {"summary": "Against measurements on dense films and bulk glasses of oxides and oxynitrides, this method's mean error, and its root-mean-square error in a change, were: density 1% low and 5% (45 cases); Young's modulus 18% low and 21% (29 cases); index 1% high and 3% (34 cases); dielectric constant κ 3% low and 37% (76 cases); Tauc gap 13% low and 23% (31 cases, and 1 with no value). Over amorphous materials of all sorts, they were 1% high and 2% for 50 bond lengths, and 1% high and 13% for 53 coordination numbers. No formation energy or thermal conductivity was compared.", "properties": {"density": {"bar": "met", "least_change_taken_as_resolved": "12%"}, "Young's modulus": {"bar": "missed, with an error in a change of 21% (23% among films), against a bar of 11% and 64% for predicting no change", "least_change_taken_as_resolved": "26%"}, "refractive index": {"bar": "missed, with an error in a change of 4.1% among films, against a bar of 3.5% and 19% for predicting no change", "least_change_taken_as_resolved": "7%"}, "dielectric constant κ": {"bar": "missed, with an error in a change of 37% (45% among films), against a bar of 15% and 90% for predicting no change", "least_change_taken_as_resolved": "57%"}, "Tauc gap": {"bar": "missed, with an error in a change of 23%, against a bar of 9% and 39% for predicting no change", "least_change_taken_as_resolved": "26%"}, "mean bond length": {"bar": "missed, with an error in a change of 2.7% among films, against a bar of 2% and 22% for predicting no change", "least_change_taken_as_resolved": "4%"}, "mean coordination number": {"bar": "missed, with an error in a change of 13% (15% among films), against a bar of 10% and 69% for predicting no change", "least_change_taken_as_resolved": "17%"}}}, "atoms_in_the_cell": {"Hf": 13, "O": 68, "Ti": 18, "Zr": 3}, "density_g_per_cm3": 6.377, "youngs_modulus_gpa": 124.86, "mean_coordination": 6.147, "mean_bond_length_angstrom": 2.022, "formation_energy_ev_per_atom": -3.503, "static_dielectric_constant": 25.759, "refractive_index": 2.272, "tauc_gap_ev": 4.209, "bulk_modulus_gpa": 117.828, "shear_modulus_gpa": 47.174, "electronic_dielectric_constant": 4.922, "hse06_gap_between_levels_at_gamma_ev": 4.123, "failures": [], "structure_from_the_learned_potential": {"cubic_cell_side_angstrom": 10.591, "positions_angstrom": {"Hf": [[1.522, 7.06, 7.9], [8.126, 9.046, 3.538], [8.96, 0.432, 0.343], [5.613, 5.246, 10.471], [5.597, 9.007, 0.988], [6.622, 4.034, 7.589], [8.2, 6.628, 8.737], [7.023, 5.83, 5.069], [6.582, 1.804, 5.165], [10.025, 0.989, 3.74], [4.597, 2.083, 1.975], [6.613, 10.221, 8.639], [3.284, 9.673, 8.504]], "O": [[1.002, 5.264, 7.018], [7.161, 8.064, 2.029], [0.183, 1.931, 10.253], [1.188, 0.795, 4.963], [4.974, 9.198, 9.599], [1.551, 9.15, 3.399], [0.046, 2.034, 7.468], [10.303, 3.847, 5.36], [2.895, 0.939, 7.586], [1.935, 0.124, 9.738], [9.834, 9.639, 4.481], [8.946, 2.665, 3.133], [1.863, 9.035, 7.124], [4.61, 1.005, 4.92], [6.979, 3.815, 5.45], [0.442, 0.305, 1.56], [8.367, 5.188, 3.63], [10.05, 7.422, 7.912], [3.703, 3.112, 3.467], [5.51, 5.675, 3.764], [4.898, 3.983, 8.883], [5.759, 3.276, 0.84], [10.052, 4.54, 9.028], [2.491, 3.208, 5.752], [2.857, 6.774, 2.687], [2.04, 8.281, 9.581], [7.165, 10.011, 0.091], [0.934, 7.667, 1.202], [0.871, 5.283, 3.675], [3.121, 9.085, 1.146], [7.465, 8.375, 7.819], [3.656, 7.346, 7.86], [1.991, 5.807, 9.558], [9.861, 9.992, 6.922], [2.954, 6.107, 5.244], [4.989, 0.121, 1.866], [0.481, 7.724, 5.451], [3.048, 2.393, 0.598], [0.749, 2.572, 3.006], [10.032, 9.465, 10.217], [1.026, 3.888, 0.775], [7.399, 4.75, 9.376], [8.366, 2.921, 7.525], [6.328, 2.306, 3.177], [5.931, 5.776, 6.831], [2.39, 3.085, 8.705], [8.49, 5.414, 6.97], [5.162, 1.104, 9.049], [8.806, 7.023, 10.559], [7.069, 0.63, 6.893], [4.868, 7.117, 0.668], [4.74, 8.603, 3.26], [5.031, 9.522, 7.132], [5.357, 2.575, 6.793], [8.119, 7.655, 5.19], [8.713, 1.387, 5.244], [9.358, 4.736, 1.455], [3.213, 9.561, 4.963], [6.123, 6.789, 9.123], [3.683, 4.992, 0.665], [8.437, 0.619, 8.934], [8.627, 0.067, 2.393], [5.379, 7.676, 5.472], [2.761, 0.96, 2.734], [8.441, 2.473, 0.507], [6.681, 10.141, 4.496], [9.467, 7.501, 2.816], [6.881, 5.468, 1.431]], "Ti": [[9.863, 3.664, 10.57], [2.456, 4.125, 10.269], [1.357, 1.579, 8.608], [8.926, 1.026, 7.142], [5.082, 9.547, 5.217], [8.395, 6.557, 1.603], [1.371, 9.589, 5.353], [9.795, 4.059, 7.207], [9.482, 8.334, 6.337], [4.195, 6.807, 4.032], [3.286, 9.744, 2.818], [1.016, 9.382, 0.31], [2.987, 1.898, 4.549], [9.924, 4.162, 3.587], [1.697, 4.771, 5.397], [1.415, 1.932, 1.432], [4.223, 2.3, 8.169], [5.392, 7.49, 7.536]], "Zr": [[7.444, 3.544, 1.991], [2.854, 6.982, 0.599], [0.834, 7.289, 3.236]]}}, "structure_relaxed_by_dft": {"cubic_cell_side_angstrom": 10.576, "positions_angstrom": {"Hf": [[1.544, 7.027, 7.873], [8.123, 9.037, 3.545], [8.938, 0.43, 0.336], [5.602, 5.26, 10.447], [5.574, 9.001, 1.003], [6.594, 3.99, 7.565], [8.257, 6.564, 8.74], [7.021, 5.819, 5.069], [6.571, 1.788, 5.147], [10.013, 0.993, 3.693], [4.587, 2.083, 1.975], [6.617, 10.204, 8.632], [3.276, 9.625, 8.495]], "O": [[0.977, 5.237, 7.014], [7.145, 8.05, 2.042], [0.199, 1.944, 10.202], [1.19, 0.796, 4.934], [4.954, 9.246, 9.616], [1.514, 9.175, 3.387], [0.052, 2.065, 7.445], [10.266, 3.853, 5.338], [2.921, 0.904, 7.589], [1.943, 0.111, 9.735], [9.824, 9.651, 4.471], [8.914, 2.667, 3.146], [1.87, 8.992, 7.118], [4.588, 0.961, 4.881], [6.976, 3.792, 5.443], [0.411, 0.34, 1.546], [8.326, 5.188, 3.59], [10.074, 7.385, 7.916], [3.678, 3.112, 3.471], [5.492, 5.67, 3.766], [4.839, 3.993, 8.873], [5.746, 3.279, 0.828], [9.941, 4.631, 9.023], [2.457, 3.188, 5.757], [2.856, 6.778, 2.715], [2.035, 8.252, 9.574], [7.161, 9.979, 0.094], [0.931, 7.655, 1.217], [0.879, 5.274, 3.679], [3.116, 9.059, 1.181], [7.622, 8.358, 7.752], [3.678, 7.319, 7.885], [1.999, 5.786, 9.523], [9.913, 9.997, 6.904], [2.943, 6.101, 5.283], [4.979, 0.132, 1.873], [0.448, 7.72, 5.444], [3.053, 2.38, 0.58], [0.728, 2.596, 2.974], [10.018, 9.448, 10.207], [1.056, 3.892, 0.732], [7.339, 4.735, 9.336], [8.361, 2.919, 7.523], [6.305, 2.305, 3.169], [5.913, 5.736, 6.828], [2.371, 3.058, 8.669], [8.471, 5.401, 6.922], [5.256, 1.165, 9.023], [8.813, 6.987, 10.573], [7.06, 0.65, 6.895], [4.85, 7.115, 0.628], [4.758, 8.603, 3.258], [5.062, 9.478, 7.144], [5.309, 2.563, 6.747], [8.106, 7.636, 5.169], [8.698, 1.373, 5.23], [9.38, 4.722, 1.463], [3.186, 9.464, 4.963], [6.187, 6.847, 9.103], [3.682, 4.983, 0.686], [8.448, 0.605, 8.913], [8.6, 0.073, 2.385], [5.384, 7.653, 5.471], [2.738, 0.972, 2.714], [8.454, 2.477, 0.504], [6.676, 10.123, 4.517], [9.456, 7.501, 2.834], [6.875, 5.46, 1.412]], "Ti": [[9.859, 3.681, 10.544], [2.5, 4.119, 10.217], [1.352, 1.551, 8.583], [8.918, 1.043, 7.12], [5.061, 9.528, 5.209], [8.369, 6.566, 1.633], [1.288, 9.559, 5.363], [9.79, 4.062, 7.174], [9.368, 8.338, 6.439], [4.185, 6.808, 4.05], [3.267, 9.74, 2.849], [1.017, 9.357, 0.314], [2.961, 1.892, 4.55], [9.906, 4.164, 3.548], [1.684, 4.762, 5.391], [1.414, 1.952, 1.402], [4.221, 2.289, 8.157], [5.398, 7.447, 7.514]], "Zr": [[7.423, 3.539, 1.983], [2.832, 6.957, 0.613], [0.827, 7.295, 3.276]]}}, "run_times": ["melt and quench on the learned potential PET-MAD-S 1.6 (with VASP's single points, to correct its pressure), 6 runs (99 to 102 atoms): 3,931 to 5,032 s each on 4 vCPUs (AMD EPYC, Intel Xeon).", "r²SCAN+rVV10 relaxation in VASP, 6 runs (99 to 102 atoms): 223 to 1,346 s each on 16 vCPUs (AMD EPYC, Intel Xeon).", "r²SCAN response to a field in VASP, 4 runs (99 to 102 atoms): 958 to 1,740 s each on 16 vCPUs (AMD EPYC, Intel Xeon).", "r²SCAN+rVV10 force constants in VASP, 4 runs (99 to 102 atoms): 817 to 1,574 s each on 16 vCPUs (AMD EPYC, Intel Xeon).", "r²SCAN+rVV10 elastic constants in VASP, 6 runs (99 to 102 atoms): 675 to 1,410 s each on 16 vCPUs (AMD EPYC, Intel Xeon).", "HSE06 levels in VASP, 4 runs (99 to 102 atoms): 178 to 280 s each on 16 vCPUs (AMD EPYC, Intel Xeon).", "r²SCAN optical spectrum in VASP, 4 runs (99 to 102 atoms): 627 to 855 s each on 16 vCPUs (AMD EPYC, Intel Xeon)."]}